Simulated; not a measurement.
{"formula": "AuIn5S8", "space_group": "F-43m", "property": "spin–orbit splittings at the band edges", "method": {"name": "r²SCAN with spin–orbit coupling", "program": "dft", "known_error": "In our tests on 11 semiconductors with no atom heavier than tellurium, r²SCAN's split-off energies were typically 5% under the measured ones (in Carrier and Wei, arXiv:cond-mat/0403409), while its gaps are usually too narrow, and its spin splittings have had only one test against measurement (Sakano et al., arXiv:1205.3005)."}, "notes": ["The bands, and so the gap, were made self-consistent with spin–orbit coupling, with no atom moved.", "Coordinates of k are in the reciprocal axes of the conventional cell.", "The remaining notes are on the crystal's structure and ground state.", "The ground state's two gaps alone don't show whether spin–orbit coupling has inverted the bands."], "caution": "Some of these results are doubtful; see the notes after them.", "values": {"r²SCAN_gap_without_the_coupling_eV": 0.15, "r²SCAN_gap_with_the_coupling_eV": 0.09, "valence_top_at": "near k = (0.5, 0.5, 0)", "conduction_bottom_at": "Γ", "valence_spin_splitting_meV": 57, "conduction_spin_splitting_meV": 0, "conduction_spin_splitting_coefficient_α_eV_Å": "under 0.05"}, "structure": {"cell": {"a": 10.857}, "sites": [["Au", "4a", 0, 0, 0], ["In", "4c", 0.25, 0.25, 0.25], ["In", "16e", 0.6305, 0.6305, 0.6305], ["S", "16e", 0.3838, 0.3838, 0.3838], ["S", "16e", 0.8684, 0.8684, 0.8684]], "relaxed_in": "r²SCAN", "starting_structure": "a calculated one from the Alexandria database"}, "ground_state": {"method": "r²SCAN", "program": "dft", "energy_above_hull_meV_per_atom": 22, "magnetic_order": "none"}, "notes_on_the_results": {"notes": ["In so narrow a gap the coupling may have inverted the bands, which this calculation doesn't check.", "Without the coupling, neither edge is a threefold level that lies clear of the other bands, so no split-off energy is given.", "Spins at the valence edge: the band's two branches lie 57 meV apart. The edge is a valley away from the k-points at which time reversal makes them meet, so it has no linear coefficient. Of such points the band comes nearest to the edge at L, 23 meV lower, near which its branches part by 2αk, with α of 0.08 eV Å across [1 1 1] and next to nothing along it.", "Spins at the conduction edge: the band's two branches lie within 1 meV of each other. Near Γ they have no splitting that is linear in k, or one with a coefficient under 0.05 eV Å.", "The remaining notes are on the crystal's structure and ground state.", "In r²SCAN, a gap as narrow as this crystal's is often half the real one, or less."]}, "run_times": {"this_property": ["r²SCAN+SOC single point with band energies (14 atoms, 4×4×4 k-mesh, with a search for the band edges over many further k-points): 33 s on 16 vCPUs (AMD EPYC)."]}}